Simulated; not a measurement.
{"material": "amorphous SiO₂/largely crystalline HfO₂ with an oxide layer of 50% Hg and 50% Zr", "family": "dipole layers between amorphous silica and largely crystalline hafnia", "design": {"dopant": "Zr", "codopant": "Hg", "share": 50}, "added_cations_1e14_per_cm2": {"Hg": 3.63, "Zr": 3.63}, "method": "Learned potentials made this structure. NEP89 quenched the two films, and PET-MAD relaxed them, and then, with every mass set to 25 u, melted the middle of the stack at 5000 K, held it at 3200 K for 4.5 ps, cooled it to 1400 K in 9 ps and then to 100 K, and relaxed it. r²SCAN at 500 eV (PAW, Γ point, dipole correction) then relaxed it for up to 12 steps, towards 0.12 eV/Å. Atoms tagged 0 stayed where the potentials put them, and those tagged 2 moved as one body. The undoped stacks' and crystalline oxides' values were calculated beforehand in the DFT code, with the same PAW files. A threshold shift is the vacuum step of a blank, which is the same stack with a layer of HfO₂, less this stack's.", "check_against_measurements": "This method missed its check: for six elements, differences between mean shifts were 0.32 V off, where 0.25 was allowed and predicting no change gives 0.44. That supports a large change's direction, and not its size. The other quantities are unchecked. No measured shift was compared for Hg. No measured shift was compared for Zr.", "limits": "There is no silicon channel, gate metal or fixed charge, and the layer was put at the interface by hand. The potentials have no explicit long-range electrostatics. PET-MAD's energies favour large dipoles more than r²SCAN's do, so it probably exaggerates differences between layers. The slab's free faces can set its gap. The melt's height is fixed by an assumed volume for each oxide, which the added thickness mostly repeats.", "note": "This is one small glass. Its step scatters from glass to glass by 0.6 to 1.2 V, depending on the layer, so only the mean of many is a prediction. A state's shares are as the DFT code divides it among the atoms, and another division would give other shares.", "zero_of_the_shifts": "The blank only adds HfO₂ to HfO₂, which should shift nothing, yet its vacuum step lies 0.26 ± 0.05 V from that of the stack with no layer, for an unknown cause. So the zero of these shifts is unsure by about that much, and those from the blank were mostly more negative than the measured ones.", "r2SCAN": {"vacuum_step_hafnia_less_silica_eV": -0.479, "slab_gap_eV": 2.571, "highest_filled_state_shares": {"O": 0.95, "Si": 0.0, "Hf": 0.05, "Hg": 0.0, "Zr": 0.0}, "lowest_empty_state_shares": {"O": 0.52, "Si": 0.02, "Hf": 0.05, "Hg": 0.39, "Zr": 0.03}, "threshold_shift_V": -0.405, "largest_force_left_eV_per_angstrom": 0.092, "dopants": {"Hg": {"effective_coordination_number": 2.56, "oxygen_bond_angstrom": 2.089, "share_of_its_oxygens_on_Si": 0.44, "share_of_its_oxygens_on_Hf": 0.56}, "Zr": {"effective_coordination_number": 4.82, "oxygen_bond_angstrom": 2.051, "share_of_its_oxygens_on_Si": 0.29, "share_of_its_oxygens_on_Hf": 0.65}}, "Si_O_Si_bridges": 42, "oxygens_on_one_Si": 11, "O_O_bonds": 0}, "structure_from_the_learned_potentials": {"cell_angstrom": [10.5, 10.5, 29.0], "elements": "O Si O O O O Si O O O Si O O Si O O Si Si Si O O Si O O O Si Si O Si O O O Si O O Si Si O O Si O Si O Si O O O O Si Si O O Si O O Si O O Si O O O O O O O Si O O O Si O O O Hf O O O O O Hf O O Hf O O Hf O O O Hf O O O Hf O O O Hf O Hf O O O O O O O O O O O Hf O O Hf Hf Hf O O Hf O O Hf Hf Hf Hf Hf Hf Hf O O O Hf Hf Hf O O O O O O Hf O Hg Zr O O Zr O O O Hg Zr Hg O O O O O Zr Hg O O", "tags": "01001000101100110111010010110011010010011000100000010010000101110110111111221222111211221221211221211122211212222211212222212122211111112111121211111111111111111111", "positions_angstrom": [[7.891, 5.193, 6.318], [9.809, 4.358, 12.658], [6.822, 0.282, 8.047], [1.609, 0.13, 7.998], [0.629, 5.191, 12.188], [0.536, 1.276, 5.876], [8.693, 3.921, 6.982], [8.406, 7.182, 8.019], [4.994, 1.463, 11.463], [0.491, 7.145, 7.911], [8.12, 3.834, 9.972], [7.913, 2.191, 9.778], [2.058, 3.404, 5.368], [9.74, 7.282, 8.957], [10.023, 6.158, 10.073], [6.853, 8.944, 10.142], [4.563, 2.6, 8.256], [6.2, 8.798, 14.45], [0.862, 6.264, 11.018], [6.778, 4.69, 10.328], [5.439, 8.671, 7.751], [9.908, 8.663, 11.392], [3.94, 5.146, 5.229], [1.858, 6.798, 5.638], [2.138, 6.033, 10.057], [4.308, 0.776, 5.927], [5.569, 5.557, 11.032], [1.744, 10.347, 13.948], [6.03, 9.64, 8.901], [7.02, 7.79, 5.845], [6.62, 9.169, 12.91], [2.53, 0.69, 10.204], [7.302, 1.797, 8.313], [9.827, 8.714, 9.741], [4.41, 7.724, 5.483], [0.564, 7.515, 6.315], [7.031, 8.233, 11.618], [9.622, 7.086, 5.687], [4.414, 2.258, 5.179], [3.537, 1.905, 10.985], [0.78, 7.766, 11.713], [1.221, 1.483, 8.8], [6.127, 2.892, 8.354], [3.434, 6.524, 5.965], [4.725, 4.729, 12.136], [3.928, 3.719, 7.302], [5.436, 10.142, 5.57], [4.317, 1.161, 7.519], [8.194, 6.815, 6.438], [3.628, 3.622, 5.713], [8.135, 2.38, 7.029], [3.406, 9.275, 11.774], [0.884, 2.815, 6.297], [3.536, 6.479, 7.575], [10.477, 1.71, 9.668], [1.424, 10.497, 6.376], [8.848, 4.271, 8.542], [2.868, 0.084, 5.64], [5.616, 8.594, 6.134], [9.013, 3.915, 11.31], [0.703, 9.109, 6.057], [6.192, 6.873, 11.776], [2.84, 6.623, 13.41], [4.746, 10.226, 9.649], [10.112, 3.799, 6.208], [3.747, 2.804, 9.646], [3.314, 6.762, 9.168], [1.507, 2.741, 7.813], [4.678, 6.223, 9.84], [7.089, 2.269, 14.735], [3.359, 9.665, 10.226], [2.963, 8.367, 9.348], [8.231, 7.484, 17.956], [4.96, 3.318, 16.076], [10.098, 0.644, 22.292], [8.351, 10.028, 22.005], [3.542, 5.706, 16.062], [6.599, 9.706, 23.817], [8.349, 7.304, 21.813], [8.346, 2.055, 21.805], [1.316, 6.977, 19.682], [5.876, 5.408, 14.58], [2.31, 3.859, 14.66], [4.847, 8.559, 23.394], [9.83, 6.113, 19.917], [3.969, 1.266, 14.777], [1.347, 8.56, 23.398], [1.347, 4.782, 22.007], [0.058, 8.629, 19.875], [4.847, 10.029, 22.002], [8.347, 3.306, 23.391], [6.745, 5.97, 20.001], [8.348, 4.78, 22.005], [8.88, 5.115, 13.746], [7.858, 9.408, 16.956], [3.099, 2.013, 23.761], [3.102, 7.265, 23.77], [3.164, 6.262, 20.216], [6.598, 5.893, 22.296], [3.029, 0.704, 20.142], [8.486, 5.244, 18.487], [9.908, 9.979, 12.241], [4.845, 4.781, 22.006], [6.594, 7.265, 23.765], [6.597, 2.014, 23.759], [4.594, 3.646, 18.896], [9.421, 9.576, 15.854], [4.844, 7.306, 21.81], [6.477, 8.665, 19.901], [4.845, 2.055, 21.805], [10.094, 2.012, 23.764], [1.347, 10.03, 22.004], [3.097, 0.644, 22.29], [1.344, 7.308, 21.815], [7.494, 1.025, 17.3], [8.317, 1.411, 19.268], [8.349, 8.558, 23.396], [2.236, 1.88, 14.091], [3.096, 9.706, 23.818], [1.344, 2.057, 21.808], [4.846, 3.306, 23.391], [10.099, 9.705, 23.821], [10.095, 7.263, 23.773], [0.792, 10.102, 15.808], [10.097, 5.896, 22.299], [5.54, 1.43, 16.128], [1.346, 3.308, 23.393], [6.599, 0.643, 22.29], [3.096, 5.896, 22.298], [4.674, 1.792, 19.574], [10.154, 0.846, 20.117], [2.463, 8.49, 18.854], [6.53, 1.133, 20.111], [4.945, 4.786, 17.313], [5.205, 7.214, 19.781], [8.472, 8.15, 19.82], [6.597, 4.454, 23.819], [8.547, 9.883, 18.778], [8.578, 7.818, 11.819], [1.45, 6.25, 17.809], [8.559, 3.353, 18.885], [10.097, 4.453, 23.821], [1.288, 10.251, 19.508], [3.095, 4.454, 23.821], [6.112, 1.966, 13.003], [7.636, 5.75, 15.245], [4.64, 8.411, 14.48], [9.387, 5.153, 16.603], [2.879, 8.59, 13.572], [1.202, 0.118, 17.626], [4.708, 0.944, 17.816], [6.378, 10.031, 15.508], [0.71, 4.598, 15.792], [3.911, 5.126, 14.038], [10.284, 1.455, 11.776], [0.612, 1.629, 15.446], [2.572, 2.387, 12.166], [7.26, 7.772, 15.203], [2.011, 8.441, 15.621], [4.756, 6.929, 17.87], [2.878, 7.359, 17.082], [9.073, 1.915, 15.082], [10.402, 2.981, 13.295], [6.911, 5.141, 17.141]]}, "structure_after_r2SCAN": {"cell_angstrom": [10.5, 10.5, 29.0], "elements": "O Si O O O O Si O O O Si O O Si O O Si Si Si O O Si O O O Si Si O Si O O O Si O O Si Si O O Si O Si O Si O O O O Si Si O O Si O O Si O O Si O O O O O O O Si O O O Si O O O Hf O O O O O Hf O O Hf O O Hf O O O Hf O O O Hf O O O Hf O Hf O O O O O O O O O O O Hf O O Hf Hf Hf O O Hf O O Hf Hf Hf Hf Hf Hf Hf O O O Hf Hf Hf O O O O O O Hf O Hg Zr O O Zr O O O Hg Zr Hg O O O O O Zr Hg O O", "tags": "01001000101100110111010010110011010010011000100000010010000101110110111111221222111211221221211221211122211212222211212222212122211111112111121211111111111111111111", "positions_angstrom": [[7.891, 5.193, 6.318], [9.892, 4.382, 12.62], [6.822, 0.282, 8.047], [1.609, 0.13, 7.998], [0.719, 5.192, 12.14], [0.536, 1.276, 5.876], [8.693, 3.921, 6.982], [8.406, 7.182, 8.019], [4.963, 1.452, 11.436], [0.491, 7.145, 7.911], [8.162, 3.822, 9.972], [7.915, 2.186, 9.777], [2.058, 3.404, 5.368], [9.74, 7.282, 8.957], [10.032, 6.17, 10.078], [6.856, 8.934, 10.116], [4.563, 2.6, 8.256], [6.163, 8.979, 14.425], [0.89, 6.292, 11.0], [6.831, 4.695, 10.283], [5.439, 8.671, 7.751], [9.885, 8.665, 11.386], [3.94, 5.146, 5.229], [1.858, 6.798, 5.638], [2.152, 6.08, 10.028], [4.308, 0.776, 5.927], [5.615, 5.531, 10.985], [1.836, 10.514, 13.786], [6.03, 9.64, 8.901], [7.02, 7.79, 5.845], [6.488, 9.179, 12.835], [2.54, 0.746, 10.139], [7.302, 1.797, 8.313], [9.811, 8.713, 9.736], [4.41, 7.724, 5.483], [0.564, 7.515, 6.315], [7.0, 8.236, 11.596], [9.622, 7.086, 5.687], [4.414, 2.258, 5.179], [3.535, 1.96, 10.952], [0.767, 7.784, 11.71], [1.221, 1.483, 8.8], [6.127, 2.892, 8.354], [3.434, 6.524, 5.965], [4.859, 4.64, 12.097], [3.928, 3.719, 7.302], [5.436, 10.142, 5.57], [4.317, 1.161, 7.519], [8.194, 6.815, 6.438], [3.628, 3.622, 5.713], [8.135, 2.38, 7.029], [3.425, 9.337, 11.701], [0.884, 2.815, 6.297], [3.536, 6.479, 7.575], [10.477, 1.693, 9.674], [1.424, 10.497, 6.376], [8.848, 4.271, 8.542], [2.868, 0.084, 5.64], [5.616, 8.594, 6.134], [9.061, 3.914, 11.299], [0.703, 9.109, 6.057], [6.195, 6.86, 11.718], [3.1, 6.691, 13.221], [4.759, 10.267, 9.615], [10.112, 3.799, 6.208], [3.757, 2.862, 9.629], [3.342, 6.78, 9.159], [1.507, 2.741, 7.813], [4.691, 6.187, 9.813], [7.202, 2.504, 14.514], [3.363, 9.715, 10.162], [3.004, 8.392, 9.304], [8.451, 7.73, 17.715], [5.031, 3.659, 15.738], [10.382, 0.894, 22.001], [8.635, 10.278, 21.714], [3.691, 5.951, 15.899], [6.883, 9.956, 23.526], [8.634, 7.555, 21.522], [8.63, 2.305, 21.515], [1.611, 7.202, 19.409], [6.064, 5.688, 14.484], [2.428, 4.028, 14.59], [5.132, 8.809, 23.103], [10.112, 6.352, 19.667], [4.049, 1.496, 14.619], [1.631, 8.811, 23.107], [1.631, 5.032, 21.717], [0.349, 8.86, 19.58], [5.132, 10.279, 21.711], [8.631, 3.556, 23.101], [7.004, 6.211, 19.718], [8.633, 5.03, 21.714], [9.003, 5.216, 13.67], [7.955, 9.64, 16.751], [3.383, 2.264, 23.47], [3.387, 7.515, 23.479], [3.452, 6.456, 19.923], [6.882, 6.144, 22.005], [3.312, 0.956, 19.856], [8.71, 5.485, 18.334], [9.866, 9.99, 12.215], [5.13, 5.031, 21.715], [6.879, 7.516, 23.474], [6.881, 2.264, 23.468], [4.878, 3.87, 18.621], [9.454, 9.785, 15.581], [5.128, 7.556, 21.519], [6.748, 8.92, 19.583], [5.13, 2.305, 21.514], [10.378, 2.262, 23.473], [1.631, 10.28, 21.714], [3.382, 0.894, 21.999], [1.629, 7.558, 21.524], [7.757, 1.344, 17.028], [8.617, 1.665, 19.035], [8.633, 8.808, 23.105], [2.268, 2.064, 14.015], [3.381, 9.957, 23.527], [1.628, 2.307, 21.517], [5.13, 3.556, 23.1], [10.384, 9.955, 23.53], [10.379, 7.513, 23.483], [0.843, 10.22, 15.568], [10.381, 6.146, 22.008], [5.646, 1.746, 15.84], [1.63, 3.558, 23.103], [6.884, 0.893, 21.999], [3.381, 6.146, 22.007], [4.962, 2.027, 19.316], [10.459, 1.084, 19.826], [2.828, 8.709, 18.658], [6.818, 1.371, 19.833], [5.156, 5.063, 17.088], [5.464, 7.485, 19.495], [8.77, 8.432, 19.548], [6.881, 4.704, 23.528], [8.811, 10.156, 18.496], [8.55, 7.839, 11.833], [1.72, 6.57, 17.532], [8.909, 3.586, 18.623], [10.381, 4.703, 23.53], [1.585, 10.47, 19.242], [3.38, 4.704, 23.53], [6.197, 2.113, 12.829], [7.833, 6.021, 15.143], [4.595, 8.612, 14.639], [9.608, 5.487, 16.454], [2.918, 8.63, 13.479], [1.475, 0.152, 17.342], [4.987, 1.166, 17.569], [6.439, 10.307, 15.329], [0.896, 4.892, 15.667], [4.125, 5.185, 13.995], [10.327, 1.448, 11.819], [0.739, 1.77, 15.4], [2.547, 2.5, 12.071], [7.284, 8.03, 15.173], [1.928, 8.472, 15.35], [5.048, 7.185, 17.575], [3.147, 7.692, 16.8], [9.159, 2.143, 15.208], [10.49, 3.012, 13.257], [7.142, 5.292, 16.959]]}, "run_times": ["melt and quench of 2 cells with the learned potential PET-MAD, 64 runs (164 atoms): 2,432 to 6,068 s each on 4 vCPUs (AMD EPYC, Intel Xeon).", "r²SCAN relaxation, 117 runs (164 atoms): 139 to 2,108 s each on 16 vCPUs (AMD EPYC, Intel Xeon).", "HSE06 single point, 2 runs (164 atoms): 415 to 482 s each on 16 vCPUs (AMD EPYC)."]}